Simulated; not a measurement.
{"formula": "NH4LuP2O7", "space_group": "P2_1/c", "property": "orbital make-up of the electronic states", "method": {"name": "r²SCAN, with Löwdin's projections of the states", "program": "our DFT code", "known_error": "In our tests on 61 crystals, our DFT code and VASP agreed within 0.05 eV on a centre and 1 point on a share nine times in ten, but another choice of orbitals often changes a share by 10 to 60% of itself, and typically moves a centre by 0.1 eV, or by 0.3 for an early metal's d and 0.7 for a metal's p."}, "notes": ["Our DFT code projects the states on free atoms' orbitals, made orthogonal by Löwdin's method, and our own script averages over energy, so counts and shares are approximate.", "A shell's centre is the mean energy of the middle 80% of its filled states, over all its element's atoms, and its marks are the means around their 10% and 90% points. Its count includes its share of the bonds, so a formally empty shell has one too.", "What a shell has below the lowest energy that is counted, as in the 2s bands of N, O and F, is left out, so its count can be short.", "Energies are from the valence-band top, and states are counted down to −12 eV. A shell may have gaps between its marks, so its centre is a mean and needn't be a level. Weight in a distant band can pull a mark far out, and the centre too.", "The shares of the highest filled and the lowest empty state are means over any states that are degenerate with them. Those within 0.3 eV can differ, since a flatter band nearby can outweigh that state.", "The d shell of Lu is wide enough to take in part of the neighbours' states, so its weight in the filled states can be too high.", "r²SCAN puts Lu's filled 4f levels too high, so their centre is too shallow, and their share of the highest filled states can be too high.", "These states are calculated without spin–orbit coupling, which would split Lu 4f.", "The remaining notes are on the crystal's structure and ground state.", "The gap in r²SCAN is typically 20 to 30% too narrow, by our tests."], "caution": "Some of these results are doubtful; see the notes after them.", "values": {"filled_shells": {"N 2p": {"electrons_per_atom": 4.2, "centre_eV": -7.12, "lower_mark_eV": -7.4, "upper_mark_eV": -5.4}, "H 1s": {"electrons_per_atom": 0.4, "centre_eV": -7.17, "lower_mark_eV": -7.4, "upper_mark_eV": -6.6}, "Lu 5d": {"electrons_per_atom": 1.2, "centre_eV": -3.34, "lower_mark_eV": -6.3, "upper_mark_eV": -0.9}, "Lu 4f": {"electrons_per_atom": 14.0, "centre_eV": -1.23, "lower_mark_eV": -1.7, "upper_mark_eV": -0.8}, "P 3p": {"electrons_per_atom": 1.1, "centre_eV": -4.95, "lower_mark_eV": -8.2, "upper_mark_eV": -2.2}, "O 2p": {"electrons_per_atom": 5.0, "centre_eV": -2.56, "lower_mark_eV": -6.1, "upper_mark_eV": -0.4}}, "shares_within_0.3_eV_of_the_valence_band_top_percent": {"O 2p": 89, "Lu 4f": 8, "Lu 5d": 1, "the rest": 1}, "shares_within_0.3_eV_of_the_conduction_band_bottom_percent": {"H 1s": 21, "O 2p": 2, "Lu 5d": 1, "P 3p": 1, "the rest": 76}, "shares_of_the_highest_filled_state_percent": {"O 2p": 94, "Lu 4f": 4, "N 2p": 1, "Lu 5d": 1, "the rest": 1}, "shares_of_the_lowest_empty_state_percent": {"H 1s": 20, "O 2p": 1, "Lu 5d": 1, "the rest": 78}}, "structure": {"cell": {"a": 7.721, "b": 10.921, "c": 8.644, "beta": 107.47}, "sites": [["N", "4e", 0.1755, 0.1782, 0.0741], ["H", "4e", 0.0992, 0.2089, 0.1458], ["H", "4e", 0.1159, 0.2107, 0.9586], ["H", "4e", 0.1671, 0.0849, 0.0701], ["H", "4e", 0.3092, 0.205, 0.1236], ["Lu", "4e", 0.2384, 0.5987, 0.2581], ["P", "4e", 0.1214, 0.6028, 0.8212], ["P", "4e", 0.4295, 0.6338, 0.6968], ["O", "4e", -0.0039, 0.5059, 0.7209], ["O", "4e", 0.0683, 0.7304, 0.7476], ["O", "4e", 0.1349, 0.5997, -0.0021], ["O", "4e", 0.3153, 0.6135, 0.5229], ["O", "4e", 0.3204, 0.5705, 0.809], ["O", "4e", 0.3903, 0.0679, 0.7602], ["O", "4e", 0.4535, 0.7319, 0.2475]], "relaxed_in": "r²SCAN", "starting_structure": "a calculated one from the Materials Project"}, "ground_state": {"method": "r²SCAN", "program": "our DFT code", "energy_above_hull_meV_per_atom": 0, "magnetic_order": "none"}, "notes_on_the_results": {"notes": ["The rest of the states lies in shells that aren't named, such as most elements' outer s, or in no orbital, as between the atoms. At the conduction-band bottom it is so large that the named shells are a poor description. Most metals' empty p shells aren't projected on, so their neighbours' counts and shares take in part of that weight."]}, "run_times": {"this_property": ["Our DFT code, r²SCAN single point with density of states (60 atoms, 36 k-points, 280-point k-mesh for the density of states): 2.4 min on 16 vCPUs (AMD EPYC)."]}}